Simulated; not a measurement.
{"material": "amorphous Al₃₀Mg₂₈Si₂₇Zr₁₅ oxynitride with 50% N", "nominal_atomic_percent": {"Al": 13.3, "Mg": 12.41, "N": 27.84, "O": 27.84, "Si": 11.97, "Zr": 6.65}, "how_its_cells_were_made": "The learned potential PET-MAD-S 1.6 cooled 6 melts of about 98 atoms (starting temperature 3500 to 4100 K) at 78 to 91 K/ps, with its pressure corrected to DFT's, to 45% of their starting temperature, and then to 300 K in a few ps. VASP, in r²SCAN+rVV10 without spin, then relaxed each glass's atoms and volume at 0 K. Springs kept the hot anions from pairing. So fast a quench leaves more disorder than a real glass has, and the composition may really crystallise or unmix.", "cell": "Number 6 of 6. One cell's values scatter about the glass's.", "atoms_in_the_cell": {"Al": 13, "Mg": 13, "N": 29, "O": 29, "Si": 13, "Zr": 7}, "structure": {"method": "A learned potential's quench, last relaxed in r²SCAN+rVV10 by our DFT code.", "cubic_cell_side_angstrom": 10.809, "positions_angstrom": {"Al": [[3.18, 10.01, 3.97], [1.52, 0.26, 1.79], [7.35, 1.33, 0.74], [3.7, 1.69, 6.09], [0.86, 8.49, 9.01], [5.05, 3.29, 1.49], [7.49, 6.91, 1.52], [6.98, 7.17, 6.79], [10.09, 6.56, 1.68], [4.67, 0.19, 1.43], [3.01, 4.06, 3.89], [9.79, 1.64, 1.84], [5.27, 1.07, 9.01]], "Mg": [[6.9, 3.33, 9.12], [5.43, 9.74, 6.13], [2.73, 0.51, 9.46], [1.0, 6.34, 7.07], [8.8, 7.19, 4.59], [9.62, 9.36, 6.57], [3.3, 7.01, 4.9], [6.22, 2.28, 3.72], [8.51, 4.33, 5.87], [8.63, 8.17, 9.7], [0.84, 3.36, 5.42], [8.13, 10.23, 4.14], [9.39, 4.3, 0.12]], "N": [[5.83, 1.59, 1.81], [3.52, 10.67, 5.71], [4.33, 5.28, 4.46], [3.86, 2.0, 8.11], [9.92, 2.41, 5.88], [5.31, 2.38, 5.51], [8.96, 7.99, 1.09], [0.31, 1.98, 8.38], [3.17, 0.1, 2.44], [5.65, 9.35, 1.62], [6.26, 0.41, 7.44], [8.2, 3.39, 4.02], [10.39, 9.32, 10.06], [9.02, 0.27, 0.78], [6.43, 7.11, 3.04], [0.45, 5.47, 0.79], [1.62, 6.79, 9.11], [1.88, 3.99, 9.83], [6.8, 5.74, 5.46], [7.04, 1.41, 9.72], [4.52, 0.01, 10.3], [6.16, 4.33, 2.66], [1.12, 4.4, 3.47], [7.15, 3.26, 7.13], [8.62, 5.45, 1.91], [9.14, 0.26, 7.96], [0.28, 9.68, 2.05], [5.56, 5.37, 8.55], [10.78, 7.13, 3.26]], "O": [[1.99, 9.81, 8.54], [1.42, 0.65, 0.04], [9.2, 0.97, 3.41], [10.44, 4.76, 9.21], [2.68, 2.81, 5.15], [3.36, 3.53, 2.14], [4.13, 8.45, 3.84], [7.65, 1.09, 5.28], [9.91, 5.58, 5.19], [7.83, 6.82, 8.37], [3.54, 5.02, 7.31], [8.06, 8.3, 6.07], [0.96, 4.3, 7.13], [4.17, 7.74, 9.9], [5.46, 7.98, 7.14], [0.21, 8.24, 7.32], [1.59, 9.16, 4.38], [5.04, 3.46, 10.54], [8.26, 2.8, 1.46], [10.46, 2.64, 0.37], [0.29, 0.06, 6.33], [0.7, 1.77, 2.4], [6.72, 7.0, 10.69], [1.59, 6.26, 5.23], [6.3, 9.66, 4.25], [7.28, 9.54, 9.34], [7.77, 4.72, 10.02], [2.9, 7.84, 6.66], [9.72, 9.15, 4.44]], "Si": [[7.57, 0.19, 8.59], [10.26, 1.26, 7.08], [5.64, 8.64, 3.15], [1.0, 5.53, 10.02], [9.83, 9.46, 0.9], [8.91, 2.02, 4.62], [6.91, 5.94, 9.42], [6.61, 1.8, 6.45], [0.22, 8.81, 3.5], [0.44, 5.81, 4.21], [0.67, 3.62, 8.54], [7.87, 4.07, 2.52], [5.89, 5.65, 3.84]], "Zr": [[3.79, 3.85, 9.02], [1.91, 9.62, 6.54], [5.52, 9.01, 10.45], [1.31, 3.58, 1.49], [3.94, 6.94, 8.15], [10.43, 0.7, 9.93], [5.39, 4.43, 6.38]]}}, "density": {"method": "The volume that VASP's r²SCAN+rVV10 gave after the learned potential's quench.", "known_error": "It was 4% from the measured density (root mean square) in 45 oxide glasses and dense films.", "g_per_cm3": 3.34}, "thermal_conductivity": {"method": "Calculated by the harmonic theory of Allen and Feldman, in r²SCAN+rVV10 without spin, by our plane-wave PAW DFT code. That relaxed the cell's atoms again at its volume, to 0.003 eV/Å, and found its force constants by perturbation theory, at 500 eV and Γ. They were interpolated to 4×4×4 wavevectors, with the long-ranged forces of the Born charges. A mode's diffusivity sums its couplings to the others by the heat flux, and we gave that sum's delta function a Gaussian's standard deviation of 1.4 meV, which is four spacings of the lower half of the modes. The modes have Bose–Einstein statistics, and the structure is frozen at every temperature. Anharmonicity, the long free paths of sound waves, any electrons' heat and a film's interfaces are left out.", "known_error": "It usually reads low, and it failed its check on films. For about 55 bulk oxide glasses at room temperature, it gave a median 0.8 of the measured value, and 0.65 to 1.1 for eight in ten. About a quarter of those were measured as diffusivities, which we multiplied by our own heat capacities. For 19 oxide and nitride films the median was 0.8 too, but that range was 0.5 to 1.6, and it predicted the changes between one laboratory's films no better than assuming none. In–Zn and In–Ga–Zn oxides read 0.45 to 0.75, and no oxide of Hf or Zr could be checked. Other temperatures are nearly unchecked, and the cold values can be much lower still, as Si₃N₄'s was at 100 K.", "at_300_k_w_per_m_k": 1.1, "along_x_y_and_z_at_300_k_w_per_m_k": [1.07, 1.13, 1.1], "by_temperature_w_per_m_k": {"100 K": 0.467, "150 K": 0.707, "200 K": 0.882, "250 K": 1.01, "300 K": 1.1, "400 K": 1.22, "500 K": 1.28, "600 K": 1.32}}, "dielectric_response": {"method": "Perturbation theory in r²SCAN+rVV10 by our DFT code, on a shifted 2×2×2 mesh, with the ions' part from the harmonic modes at Γ. One soft mode can dominate that part in a cell.", "known_error": "These weren't themselves checked against measurements. In 356 oxide cells both constants were a median 2% above those of a method in VASP, whose static constant erred by about 25% against measured oxides. That one was 1.6 to 1.8 times too high for five of nine films with much La or Zr, and only 0.4 to 0.6 of the four highest measured constants, those of Nb₂O₅, SrTa₂O₆, LaLuO₃ and a bismuth borate.", "electronic_dielectric_constant": 3.75, "static_dielectric_constant": 10.2, "mean_born_charges_e": {"Al": 2.62, "Mg": 2.09, "N": -2.42, "O": -2.1, "Si": 3.06, "Zr": 4.3}}, "run_times": ["r²SCAN+rVV10 relaxation, perturbation theory with a field and Allen–Feldman sums in our DFT code (104 atoms): 422 s on 16 vCPUs (AMD EPYC)."]}